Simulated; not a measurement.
{"formula": "Cu2MgSiSe3S", "space_group": "Cm", "property": "point defect", "of": {"defect": "N on Se's site", "site": ["Se", "4b", 0.1235, 0.2298, 0.7423]}, "method": {"name": "r²SCAN supercell at one k-point, searched from several starting structures in PBEsol, corrected for its size, and set against HSE06's band edges", "program": "VASP 6.6.1, with our DFT code for the band edges and the permittivity, and pydefect 0.10.1 for the correction", "known_error": "Twenty-four acceptors' levels were 0.26 eV from measured ones on average, and mostly too deep, and localised holes were up to 0.8 eV too deep; formation energies were 0.5 eV off for Schottky and Frenkel pairs, nearly all in halides, and a like calculation of neutral oxygen vacancies was 0.8 eV off."}, "notes": ["N₂ is taken as no richer than at 1000 K and 1 bar, and all else is at 0 K.", "Only the nearest neighbours are listed, so longer bonds may be left out.", "The remaining notes are on the crystal's structure and ground state.", "r²SCAN puts Cu's and Ag's filled d levels too high, so such a compound's gap is typically 0.6 to 1.1 eV too narrow, and can close."], "caution": "Some of these results are doubtful; see the notes after them.", "values": {"host_band_gap_eV": 2.22, "stable_charges": [0, -1], "further_charges_may_be_stable": true, "transition_levels": [{"charges": "0/-1", "above_valence_band_eV": 0.52, "below_conduction_band_eV": 1.7, "kind": "hole localised at the defect"}], "formation_energy_with_fermi_level_at_valence_band_top_eV": {"0": 2.76, "-1": 3.27}, "formation_energy_with_fermi_level_in_mid_gap_eV": 2.16, "growth_for_these_energies": {"favours_the_defect": "most", "chemical_potentials_from_elements_at_0_K_eV": {"N": -1.85, "Se": -0.59}, "in_equilibrium_with": ["the phases into which the crystal would decompose, in its place", "elemental Cu", "solid Cu₃SiSe₄ from OQMD", "solid Mg₂SiSe₄ from the Materials Project", "solid MgSe from the Materials Project", "solid Si₃N₄ from the Materials Project"]}, "unpaired_electrons": {"0": 1, "-1": 0}, "capture_of_a_carrier": {"charge_before": 0, "captures": "electron", "zero_phonon_line_eV": 1.7, "relaxation_energy_eV": 0.13, "mean_phonon_energy_meV": 48, "huang_rhys_factor": null, "classical_barrier_to_nonradiative_capture_eV": 4.64, "emission_peak_if_radiative_eV": 1.57, "emission_width_at_300_K_eV": 0.22}}, "structure": {"cell": {"a": 7.922, "b": 7.937, "c": 6.629, "beta": 126.18}, "sites": [["Cu", "4b", 0, 0.2359, 0], ["Mg", "2a", 0.4812, 0, 0.4739], ["Si", "2a", 0.9988, 0, 0.4828], ["Se", "2a", 0.6395, 0, 0.2252], ["Se", "4b", 0.1235, 0.2298, 0.7423], ["S", "2a", 0.0955, 0, 0.2384]], "relaxed_in": "r²SCAN", "starting_structure": "a calculated one from the Open Quantum Materials Database"}, "ground_state": {"method": "r²SCAN", "program": "our DFT code", "energy_above_hull_meV_per_atom": 20, "magnetic_order": "none"}, "notes_on_the_results": {"notes": ["Charges from +1 to −1 were calculated, in a supercell of 48 atoms whose images lie 10.3 Å apart. There, at one mean-value k-point, away from Γ, VASP relaxed ten defect structures with PBEsol, and then, with r²SCAN, the best at each charge that the defect held. A relaxation stops, often at its first step in the second functional, once it is predicted to gain under 4 meV more in the first or 8 meV in the second, and that gain is counted. One that runs out of steps may have up to 50 meV left. The size correction (after Kumagai and Oba) uses a static permittivity of 8.8 to 9.1 by axis. Of two sites it is on the one that is lowest at a charge of −1, by 0.08 eV in PBEsol. Its other charges were started only there, and on another site its levels may differ.", "Aligned by the mean electrostatic potential, HSE06's valence-band top lies 0.67 eV below r²SCAN's, and its conduction-band bottom 0.09 eV above r²SCAN's, whose gap is 1.46 eV with the supercell's settings. Unless it is said below, a deep level stays put while those edges move, so its depth changes by that edge's shift.", "At the level (0/−1) the hole is localised on a pair of Cu that were 2.99 Å apart. Its energy is taken from the orbital that it empties, in the distorted cell with that orbital filled, since r²SCAN would spread it out, and moves with the valence-band top from r²SCAN to HSE06. It isn't known whether the defect can turn positive, since no starting structure put a second hole into the first one's distortion.", "At a charge of −1, it has 1 Si at 1.69 Å, 2 Cu at 1.98 Å and 1 Mg at 2.04 Å, where Se had 1 Si at 2.29 Å, 2 Cu at 2.42 Å and 1 Mg at 2.58 Å, and lies 0.3 Å off the site. At a charge of 0 the defect has the localised hole. It is shared by two Cu, which close from 2.99 to 2.76 Å and hold 32% of its orbital each.", "These energies put the crystal 20 meV per atom above its competing phases of other formulas, which is within the functional's error, so it is taken as level with them, which narrows the chemical potentials' range or fixes them.", "At a charge of 0 the defect can capture an electron from the conduction-band bottom, which frees 1.70 eV. The atoms then move, by 3.4 amu^½ Å in mass-weighted distance, and give 0.13 eV to phonons, so the emission peaks at 1.57 eV. Of that relaxation, 0.05 eV is the correction for the cell's size, mostly for the ions' polarisation beyond it. The motion and its forces are only those within the cell. By the forces that set off that motion, the phonons' mean energy is 48 meV, and so the Huang–Rhys factor is 2.8. That makes the band 0.19 eV wide at half its height in the cold, and 0.22 eV at 300 K. The two states' parabolas cross 4.6 eV up, which is the classical barrier to capture without light. Any error in HSE06's gap passes into these energies. Stiff modes rule the phonons' mean energy, and far softer ones the atoms' motion, so that Huang–Rhys factor can't be trusted. In our tests in GaN, this method's emission peaks were 0.15 to 0.9 eV too low."]}, "run_times": {"this_property": ["Our DFT code, r²SCAN single point (8 atoms, 60 k-points): 13 s on 4 vCPUs (AMD EPYC).", "Our DFT code, HSE06 single point with band energies (8 atoms, 100 k-points, bands at 3 k-points): 94 s on 16 vCPUs (AMD EPYC).", "Our DFT code, r²SCAN single point with band energies (8 atoms, 5×5×5 k-mesh, bands at 4 k-points): 16 s on 4 vCPUs (AMD EPYC).", "Our DFT code, r²SCAN DFPT Γ-point phonons, permittivity and Born charges with their ground state (8 atoms, 128 k-points, further k-points of its own for the field's response): 67 s on 16 vCPUs (AMD EPYC).", "pydefect, finite-size charge corrections, 13 runs: 2 to 3 s each on 4 vCPUs (AMD EPYC), summing to 28 s.", "Its runs, timed or not, include those on the perfect crystal, and any on an element, but not those behind its hull of competing phases."]}}